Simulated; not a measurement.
{"property": "binding energies and charge levels of a defect pair", "host": "β-Ga₂O₃", "formula": "Ga2O3", "space_group": "C2/m", "defect": "Al on a site of Ga next to Si on a site of Ga", "symbol": "Al_Ga–Si_Ga", "method": "The defects' values and the gaps are calculated by DFT, and not measured. The main ones are the hybrid HSE06's, with PBE0's and r²SCAN's beside them where those were obtained. The program is the DFT code, a plane-wave PAW code, at 420 eV, with one mean-value k-point in each supercell. In every functional the cell is held at r²SCAN's lattice, and the host's sites and the distances between them are r²SCAN's. At each charge r²SCAN relaxed many starts in the small cell (sites, bonds made or broken, spins and random moves), and the best of those in the main cell. HSE06 then relaxed the best few at the charges that might be stable, with further starts where a carrier might settle on one atom. PBE0, whose gap is wider, relaxed HSE06's lowest states again. Charged cells have Kumagai and Oba's correction (Phys. Rev. B 89, 195205), by our own code, with the static permittivity. Band edges are the perfect crystal's in the same functional, a hybrid's from a coarse mesh plus r²SCAN's change to a fine one, and they aren't shifted to the measured gap. As a check of the size, r²SCAN's lowest structures were relaxed again in the large cell. There is no spin–orbit coupling, dispersion term or vibrational energy. Each run's spin is collinear and fixed. Open shells with no net spin were tried only on dangling bonds in a covalent crystal, or where some moments had turned over by themselves. Holes on separate anions were mostly tried only with parallel spins, so their net spin is undecided.", "known_error": "Against 60 measured levels of pairs, most of them in Si and none a deep one in an oxide, this method's HSE06 missed by 0.09 eV on average and by at most 0.42, so close levels or spins may be in the wrong order, and 14 of the 60 came out metastable or at or beyond a band's edge. Against 18 measured binding energies HSE06 missed by 0.21 eV on average and by at most 0.74, nearly always binding too strongly. Other functionals' values weren't checked against measurements. Levels in wide-gap oxides and nitrides are probably less sure, since they move with the share of exact exchange. The large cell moved about 95% of r²SCAN's levels and bindings by 0.09 eV or less, though it tends to move a layered host's further. Searching 61 defects again, with three times the random moves, found a lower state in HSE06 for 5 of them, by 0.2 to 0.5 eV, and at 7 of 183 stable charges.", "definitions": "The two parts are nearest neighbours of their kinds of site, and an interstitial lies beside its partner or on an atom beside it. A binding energy is the separate parts' energy less the pair's, so it's positive where they attract. At a fixed charge the parts share it in the cheapest way that their counted states allow, which may leave a hole (h⁺) or an electron (e⁻) to the crystal. At a given Fermi level each has its own stable charge, and electrons come and go at that level. A neutral defect is the lowest of its neutral state and its charged ones with their carriers given to the crystal, at the band's edge or self-trapped. Each charge has the lowest sites, shape and spin that were found for it, so a level may join states on unlike sites. Levels are thermodynamic. Stable charges, structures and unlabelled values are HSE06's. A level at or just beyond an edge is of a localised state, and may lie inside the real gap, above all where HSE06's is too narrow. Another functional's values are for the same charges, from its own valence band, and may lie outside its own gap. They're left out where no such state was obtained in it, or its lowest isn't counted. A state isn't counted if a carrier has over 30% of its weight spread on the far half of the atoms, so shallow, hydrogen-like levels are missing, and such a donor or acceptor shows as charged across the gap. Nor is one in which the host breaks down at an extreme charge, by joining its anions with more holes than the parts bring or by further atoms leaving their sites, though most that have a milder charge's shape do count, as do most pairs with v_O at +2. Such states weren't searched in full. A state's energy is its cell's less the perfect cell's, with its electrons exchanged at the valence band's top and no reservoir for its atoms. Its nearest atoms are in Å from its middle. An atom's moment is the spin in its share of the cell, which can be a neighbour's dangling bond's. A small v is a vacancy.", "band_gap_eV": {"HSE06": 4.18, "PBE0": 4.9, "r2SCAN": 3.03}, "binding_energies": {"at_fixed_charge": [{"reaction": "Al_Ga(0) + Si_Ga(+1) → Al_Ga–Si_Ga(+1)", "binding_eV": {"HSE06": 0.0, "PBE0": 0.0, "r2SCAN": 0.0, "r2SCAN_in_the_large_cell": 0.0}}], "by_fermi_level_in_HSE06": [{"fermi_level": "the host's own trapped hole's", "reaction": "Al_Ga(0) + Si_Ga(+1) → Al_Ga–Si_Ga(+1)", "binding_eV": {"HSE06": 0.0}}, {"fermi_level": "mid-gap", "reaction": "Al_Ga(0) + Si_Ga(+1) → Al_Ga–Si_Ga(+1)", "binding_eV": {"HSE06": 0.0}}, {"fermi_level": "the conduction band's bottom", "reaction": "Al_Ga(0) + Si_Ga(+1) → Al_Ga–Si_Ga(+1)", "binding_eV": {"HSE06": 0.0}}], "between_neutral_defects_in_HSE06": {"binding_eV": {"HSE06": 0.0}, "with_their_carriers_in_the_crystal": ["Al_Ga–Si_Ga(+1)", "Si_Ga(+1)"]}, "further_apart_in_r2SCAN": {"charge": 1, "about": "Some pairings beyond nearest neighbours, on the nearest pair's kinds of site, each relaxed once at its spin, with no search. A negative energy means that it's bound more strongly.", "pairings": [{"sites_apart_Å": 4.47, "energy_above_the_nearest_pair_eV": {"r2SCAN": 0.0}}]}}, "stable_charges_in_HSE06": [1], "charge_transition_levels": [], "parts_alone": {"Al_Ga": {"stable_charges_in_HSE06": [0], "charge_transition_levels": []}, "Si_Ga": {"stable_charges_in_HSE06": [1], "charge_transition_levels": []}}, "states": [{"method": "HSE06", "charge": 1, "stable_for_fermi_levels_eV": [0.0, 4.18], "net_spin_μB": 0, "structure": "One Al lies on a 6-fold site of Ga, with 6 O at 1.87 to 2.00 Å. One Si lies on a 4-fold site of Ga, with 4 O at 1.64 to 1.66 Å. Those two atoms are 3.26 Å apart.", "energy_eV": {"HSE06": 6384.38}, "of_which_Kumagai_Oba_correction_eV": 0.068, "nearest_atoms": ["Al -1.60 0.00 0.31", "Si 1.60 0.00 -0.31", "O 1.20 0.00 -1.91", "O 2.50 -1.36 -0.04", "O 2.50 1.35 -0.03", "O 0.35 0.00 0.77", "O -1.31 1.47 -0.82", "O -1.31 -1.47 -0.82", "O -3.46 0.00 0.02", "O -1.73 -1.43 1.70", "O -1.73 1.43 1.71"], "next_state_found": {"method": "HSE06", "higher_by_eV": {"HSE06": 0.1}, "net_spin_μB": 0, "structure": "One Al lies on a 4-fold site of Ga, with 4 O at 1.76 to 1.80 Å. One Si lies on a 4-fold site of Ga, with 4 O at 1.64 to 1.66 Å. Those two atoms are 3.62 Å apart."}}], "search": {"charges_tried": [-1, 0, 1], "r2SCAN_relaxations_in_the_small_cell": 187, "r2SCAN_relaxations_in_the_main_cell": 6, "HSE06_relaxations": 3}, "host_crystal": {"lattice": "relaxed in r²SCAN", "primitive_cell_Å": ["0.0000 3.0389 0.0000", "-1.3883 0.0000 5.6397", "6.1273 -1.5195 0.0024"], "atoms_Å": ["Ga 0.7000 0.0000 1.6630", "Ga 4.0390 1.5195 3.9792", "Ga 3.9246 0.0000 1.0480", "Ga 0.8144 1.5195 4.5941", "O 1.1667 0.0000 3.4363", "O 3.5723 1.5195 2.2059", "O 2.0360 0.0000 0.3591", "O 2.7030 1.5195 5.2830", "O 5.0319 0.0000 4.2674", "O -0.2929 1.5195 1.3748"], "static_permittivity_in_r2SCAN_xx_yy_zz": [10.2, 10.4, 12.2], "supercells": {"small": {"atoms": 80, "nearest_image_Å": 9.5}, "main": {"atoms": 170, "nearest_image_Å": 12.6, "matrix": [[-2, -2, -1], [-4, 1, 0], [1, -1, -2]], "k_point": [0.23, -0.188, -0.083]}, "large": {"atoms": 340, "nearest_image_Å": 16.3}}}, "notes_on_the_results": {"notes_with_values_in_HSE06_unless_they_name_another_method": ["In HSE06 the host traps a hole by itself, 0.24 eV from the band's edge, so a further one that a defect holds no more than 0.05 eV deeper isn't counted."]}, "run_times": ["search of many r²SCAN relaxations, four at a time, in the small cell, 6 runs (80 atoms): 773 to 1,001 s each on 16 vCPUs (AMD EPYC).", "r²SCAN relaxation, in the main cell, 8 runs: 52 to 130 s each on 8 vCPUs (AMD EPYC).", "HSE06 band edges, in the primitive cell (10 atoms): 16 s on 32 vCPUs (AMD EPYC).", "r²SCAN band edges, in the primitive cell, 2 runs (10 atoms): 4 to 44 s each on 32 vCPUs (AMD EPYC).", "HSE06 relaxation, in the main cell, 4 runs: 6 to 7 s each on one H100.", "r²SCAN relaxation, in the large cell: 58 s on 32 vCPUs (AMD EPYC).", "r²SCAN relaxation, in the large cell: 7 s on one H100.", "PBE0 relaxation, in the main cell, 2 runs: 6 to 7 s each on one H100.", "PBE0 band edges, in the primitive cell (10 atoms): 13 s on 32 vCPUs (AMD EPYC)."]}